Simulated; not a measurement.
{"title": "Selective deposition: Ru(chd)(CO)₃ [tricarbonyl(1,3-cyclohexadiene)ruthenium] on a layer of the inhibitor SiMe₃(NMe₂) [(dimethylamino)trimethylsilane] on methylated amorphous SiO₂ (a model of SiOCH), with 2.8 Si–CH₃ and 1.4 OH per nm²", "layer": {"each_molecule_binds_by": "SiMe₃(NMe₂) + H* → SiC₃H₉* + C₂H₇N", "molecules_in_the_full_cell": 1, "molecules_per_nm2": 0.7, "note": "The layer is taken as given here, whether or not it would form and last at a process's temperature."}, "notation": "A star marks what is bound to the surface, and an inhibitor's group is written as its formula in square brackets.", "series": [{"series": "Selective deposition: Ru(chd)(CO)₃ [tricarbonyl(1,3-cyclohexadiene)ruthenium] on a layer of SiMe₃(NMe₂) [(dimethylamino)trimethylsilane] on each surface", "what_changes": "the surface"}, {"series": "Selective deposition: each precursor on a layer of SiMe₃(NMe₂) [(dimethylamino)trimethylsilane] on methylated amorphous SiO₂ (a model of SiOCH), with 2.8 Si–CH₃ and 1.4 OH per nm²", "what_changes": "the precursor"}, {"series": "Selective deposition: Ru(chd)(CO)₃ [tricarbonyl(1,3-cyclohexadiene)ruthenium] on a layer of each inhibitor on methylated amorphous SiO₂ (a model of SiOCH), with 2.8 Si–CH₃ and 1.4 OH per nm²", "what_changes": "the inhibitor"}], "method": {"slab": "The slab was cut from a glass that the learned potential PET-MAD-S 1.6 quenched from the melt, and that r²SCAN+rVV10 relaxed to zero stress. Its lower part is held, and the cut bonds there are capped with H or OH. That potential chose which silanols to condense, and CH₃ then took the place of four of the six OH that were left. One OH lies in the open, and the other is sheltered, on a Si that also bears a CH₃. r²SCAN+rVV10 relaxed that, and found none of a learned potential's annealed forms lower. Learned potentials proposed the layer's packing. For this record DFT relaxed all but the 34 held atoms of the slab's 121 (Si₃₀C₇H₂₈O₅₆), in a periodic cell of 12.05 by 12.04 Å at 91° (1.45 nm²) that is 27.5 Å high.", "dft": "Plane-wave PAW DFT, with a cutoff of 540 eV (around which the plane waves fade out), the Γ point alone, Gaussian smearing of 0.01 eV and a dipole correction. Each gas is one molecule in a box, at the same cutoff. Structures were converged on r²SCAN+rVV10's own forces, to 0.05 eV/Å, or at worst 0.1, unless a doubt says otherwise, by our optimiser, in which a learned potential only chooses the next point. Each energy is then a single point with a search for lower electronic states, magnetic ones included. The values in HSE06-D3(BJ), optB88-vdW, rev-vdW-DF2 and ωB97M-V are such single points on r²SCAN+rVV10's structures, and not those methods' own minima or saddles.", "search": "The structures were proposed by the potential PET-MAD (PET-MAD-S 1.6, learned from r²SCAN without spin), with D3(BJ) added. For binding, the whole precursor was dropped on the layer from up to 32 starts, and the lowest were briefly annealed with the layer. A reaction's own start counts as bound too, unless the potential's way in to it has a hump that would hinder it. A lower start behind such a hump is noted, or listed as a reaction if it binds by over 1.8 eV. Each search's energies count from the lowest, in DFT, of a few forms of the layer alone, among them any lower one that it had itself made. These reactions were searched, unless a note says otherwise: the sort that is fastest on the clean face and up to two others, at the roomiest places that the layer leaves, and the likeliest of a few sorts of attack on the inhibitor. For each, the precursor was lowered into the layer from up to 32 starts, held with its bonds half made, and annealed. The lowest structures were climbed to saddles, or scanned along those bonds. Where the top was low, the precursor was also drawn back out by stages, to look for a higher point on its way in. DFT then converged the best path's top and its products, but didn't follow the path between them. A saddle has a negative curvature in DFT along the reacting bonds, and may have soft unstable motions besides. Where none was reached, the top is a structure that springs held, without the springs' energy, which can lie above or below the true saddle. Where the way in has a top too, the values are for the one whose free energy at 500 K is estimated to be higher, and each rate takes whichever is higher by its own method and temperature. A second learned potential also annealed some of the best structures, and its structure is used where DFT found that clearly lower. A lower pose or path, or another reaction altogether, may exist.", "states": "All of these are r²SCAN+rVV10's, unless a key names another method. An atom's number is its place in the cell, and a bonded neighbour is any atom within about 1.3 times the sum of the covalent radii, which at a saddle can be a mere contact. Energies count from the surface before the step, with any arriving gas far away. A slab's gap and edges are those of the whole thin slab at its k-points, surface states and underside included, so they aren't the material's own. The dipole is the whole cell's, and is positive where its positive end is on top. The room above a site is the mean distance to the inhibitors' nearest heavy atom from points 1.5, 3 and 4.5 Å above it, each counted up to 6 Å. Positions are those of the precursor and the atoms that hold it, with the vacuum along +z.", "rates": "Rates are by transition-state theory, from each named method's energies on r²SCAN+rVV10's structures, with a value for each temperature. The spread is the range of the methods' logarithms. rev-vdW-DF2 and optB88-vdW are close kin, so their agreement shows little. Gases are ideal, with their translation, rigid rotation, symmetry number and spin. Estimated vibrations come from a rule of ours, which turns a gas's rigid motions into soft vibrations and is fitted to calculated ones, so their prefactors are only typical ones. On 919 calculated states, most of them outside that fit, it misses the free energy's thermal part by 12% on average (about 13-fold in a rate at 280 °C), and by far more with bulky ligands, so it's shifted to match a like calculated state where there is one. For a bulky precursor that is bonded or reacting on an insulator's layer, that shift instead comes from fits of ours to how tightly its structure is held, made on about 4,000 calculated states. With each face left out in turn, they miss those states' thermal part by 5% on average (about threefold in a rate at 250 °C). They're less sure in the most crowded states, and at a top that is no saddle. Every site is taken to cover 0.2 nm², to match the calculated one, to ignore its neighbours and to trap each molecule that strikes it while it's empty. Desorption follows from that by detailed balance. “At once” marks a constant over kT/h, about 10¹³ s⁻¹, where this theory fails and no spread is given. A reaction's rate is how fast an unreacted site is converted for good, if that were its only reaction. A product can fall back until its by-product leaves, or until a further step uses it up, which is assumed to take a second. Only the time that a site spends unreacted is counted, so a rate can exceed that step's. The rate includes the wait for a molecule, so it can't exceed the collisions, and methods that all reach that limit may still differ on the barrier. Tunnelling, other conformers and a weakly bound molecule's free gliding are left out, so the spread isn't the whole error. These are single steps on an ideal face, and not rates of growth."}, "known_errors": ["This method's transition states missed our check against measurements: r²SCAN+rVV10 put 18 of 19, mostly of small molecules on silicon and metals, lower against the gas than experiments do, and was off by 0.38 eV on average (76% of their mean size, or 3.7 decades in a rate at 250 °C), and rev-vdW-DF2 by 0.30 eV (59%). A second check judged r²SCAN+rVV10's mean errors by pass marks that we fixed beforehand. Its measurements are mostly of small molecules, and its desorptions mostly of weakly bound ones, near 200 K. The 55 free-energy barriers to desorption from metals were 22% off, mostly too high, which passes, but is no better than guessing one value for all (rev-vdW-DF2 was 30% off, mostly too low, and misses). Without Au and Ag r²SCAN+rVV10's error is 32%, which would miss. The 31 on bare oxides and graphite were 18% off, which passes (rev-vdW-DF2 was 29% off, and misses). The 20 prefactors of desorption were 1.5 decades off, mostly too high, which only just passes, but is no better than guessing one value for all. The 16 free-energy barriers to a first reaction on metals were 26% off, mostly too low, which misses (rev-vdW-DF2 was 26% off, mostly too low, and misses). The 14 free-energy barriers to a layer's decomposition on metals were 51% off, mostly too high, which misses, and is no better than guessing one value for all (rev-vdW-DF2 was 50% off, and misses). The worst was four times too high, in a perfect layer that left its fragments no free site, and 3 more layers gave no value. The 10 chances that a precursor reacts at a collision were 4.2 decades off, too high in 8, which misses, and is no better than guessing one value for all (rev-vdW-DF2 was 4.0 decades off, too high in 8, and misses). About half of those references are our estimates from the dose that saturates a face, whereas the calculation is for its best site. The 12 chances that H₂ or CH₄ reacts at a collision with a metal were 1.6 decades off, too high in 12, which passes (rev-vdW-DF2 was 1.0 decades off, too high in 10, and passes). The 43 full layers' densities were 27% off, which misses. On metals the outcome was right for 42 of 43 molecules that react on heating, and 18 of 27 that leave whole, which misses. Another 5 of its slowest cases hadn't ended. No rate was checked for a precursor of Mo, Ru or Hf, on a native oxide, or for any precursor on a layer.", "The layer is one packing in a small periodic cell, on an ideal slab, and a missing molecule repeats in every cell. A real layer has a range of gaps, and boundaries and dirt, and can spread aside to make room. A co-reactant can also change it, as by hydrolysing a silane's remaining ligands. So these numbers don't say whether a real film grows. No barrier in a layer has been checked against a measurement.", "Forty cases on layers were searched again, from another seed and with twice the effort. In r²SCAN+rVV10, 76 bound states moved by 0.06 eV on average (5% of the binding), and three were lower by 0.2 to 0.9 eV. 126 reactions' tops moved by 0.15 eV (13% of their mean distance from the gas's level): 12 were lower by 0.2 to 1.3 eV, and 14 higher by 0.2 to 1.0. So the fastest rate at 250 °C moved over a hundredfold on 17 of 75 faces. Both searches share their potentials and their rules for sites, and can miss the same path.", "Outside the rates, energies are electronic ones, extrapolated to no smearing, with no zero-point, thermal or entropy terms and no spin–orbit coupling. They hold for this slab and coverage, and the slab's size wasn't varied for this case.", "These are calculated steps on ideal slabs, and no forecast of whether or where a film grows, even where the methods agree. A rule that we built on such steps called 22 of 50 published cases of selective deposition rightly (44%), where always saying “no selectivity” gets 25.", "The SiOCH slab may not be in its lowest form. "], "doubts": ["This is one patch of 1.5 nm² of one glass, whose sites differ from each other and from other patches'. It has strained small rings, and hollows about 5 Å deep. Its methyls are all on top, where a real low-k film also has them inside, and often pores."], "on_the_full_layer": {"the_layer_alone": {"room_above_the_roomiest_site_Å": 6.0, "gap_eV": {"r²SCAN+rVV10": 5.81, "HSE06-D3(BJ)": 6.68}, "band_edges_from_the_vacuum_eV": {"r²SCAN+rVV10": {"highest_filled": -7.05, "lowest_empty": -1.24}, "HSE06-D3(BJ)": {"highest_filled": -7.72, "lowest_empty": -1.04}}, "dipole_e_Å": 0.0}, "binding": {"value": {"quantity": "adsorption energy of the whole precursor, which is negative where it binds", "eV": {"r²SCAN+rVV10": -0.65, "HSE06-D3(BJ)": -0.7, "optB88-vdW": -0.84, "rev-vdW-DF2": -0.58, "ωB97M-V": -0.7}, "agreement": "The slab's 5 methods with dispersion agree on the sign, and span 0.26 eV, or 40% of r²SCAN+rVV10's value."}, "held_by": "no bond or hydrogen bond, going by distances", "shortest_distances_Å": {"its C to the face's O": 3.03}, "height_of_its_Ru_above_the_undisturbed_layer's_highest_heavy_atom_Å": 0.4, "bader_charge_of_the_bound_molecule_e": 0.0}, "reactions": [{"sort": "loss of its CO to the gas", "equation": "Ru(chd)(CO)₃ → Ru(chd)(CO)₂* + CO", "outcome": "DFT converged a saddle, which in the learned potential leads from the whole precursor to the products. On the way in between the inhibitors, the potential found no hump that lay above both its own top of the reaction and a level 1.1 eV under the gas.", "doubts": ["Some of these results are doubtful; see the notes after them."], "values": [{"quantity": "energy of the saddle, from the layer and the gas apart", "eV": {"r²SCAN+rVV10": 1.06, "HSE06-D3(BJ)": 1.04, "optB88-vdW": 0.81, "rev-vdW-DF2": 1.17, "ωB97M-V": 0.77}, "agreement": "The slab's 5 methods with dispersion agree on the sign, and span 0.40 eV, or 38% of r²SCAN+rVV10's value."}, {"quantity": "barrier, from the bound precursor to the saddle", "eV": {"r²SCAN+rVV10": 1.71, "HSE06-D3(BJ)": 1.73, "optB88-vdW": 1.64, "rev-vdW-DF2": 1.75, "ωB97M-V": 1.48}, "agreement": "The slab's 5 methods with dispersion span 0.27 eV, or 16% of r²SCAN+rVV10's value."}, {"quantity": "that top less the same reaction's on the clean face, each from its own reactants apart, in its own cell and at its own best site, which needn't be the same one", "eV": {"r²SCAN+rVV10": 0.14, "HSE06-D3(BJ)": 0.11, "optB88-vdW": 0.14, "rev-vdW-DF2": 0.22, "ωB97M-V": -0.12}, "agreement": "The slab's 5 methods with dispersion disagree on the sign, and span 0.34 eV, or 243% of r²SCAN+rVV10's value."}, {"quantity": "reaction energy with all the products on the surface, from the layer and the gas apart", "eV": {"r²SCAN+rVV10": 1.05, "HSE06-D3(BJ)": 1.0, "optB88-vdW": 0.79, "rev-vdW-DF2": 1.16, "ωB97M-V": 0.68}, "agreement": "The slab's 5 methods with dispersion agree on the sign, and span 0.48 eV, or 46% of r²SCAN+rVV10's value."}, {"quantity": "reaction energy with its last product in the gas, from the layer and the gas apart", "eV": {"r²SCAN+rVV10": 1.29, "HSE06-D3(BJ)": 1.22, "optB88-vdW": 1.08, "rev-vdW-DF2": 1.35, "ωB97M-V": 0.9}, "agreement": "The slab's 5 methods with dispersion agree on the sign, and span 0.45 eV, or 35% of r²SCAN+rVV10's value."}], "states": [{"state": "the reaction's top", "energy_eV": 1.06, "lengths_Å": {"Ru122–O76": 2.81, "Ru122–C139": 2.99}, "height_of_its_Ru_above_the_undisturbed_layer's_highest_heavy_atom_Å": -0.6, "bonded_neighbours_Å": {"O76": "Si67 1.61, Si69 1.63", "Ru122": "C141 1.87, C137 1.88, C128 2.10, C127 2.18, C126 2.22, C125 2.27", "C139": "O140 1.13"}, "bader_charges_e": {"O76": -1.67, "Ru122": 0.8, "C139": 1.16}, "gap_eV": {"r²SCAN+rVV10": 2.68, "HSE06-D3(BJ)": 3.56}, "dipole_e_Å": 0.04}, {"state": "the products on the surface", "energy_eV": 1.05, "lengths_Å": {"Ru122–O76": 2.63, "Ru122–C139": 3.46}, "height_of_its_Ru_above_the_undisturbed_layer's_highest_heavy_atom_Å": -0.8, "bonded_neighbours_Å": {"O76": "Si67 1.62, Si69 1.64", "Ru122": "C141 1.87, C137 1.88, C128 2.10, C127 2.18, C126 2.22, C125 2.25", "C139": "O140 1.13"}, "bader_charges_e": {"O76": -1.67, "Ru122": 0.8, "C139": 1.19}, "gap_eV": {"r²SCAN+rVV10": 2.92, "HSE06-D3(BJ)": 3.83}, "dipole_e_Å": -0.04}, {"state": "the surface without what leaves", "energy_eV": 1.29, "lengths_Å": {"Ru122–O76": 2.6}, "height_of_its_Ru_above_the_undisturbed_layer's_highest_heavy_atom_Å": -0.8, "bonded_neighbours_Å": {"O76": "Si67 1.62, Si69 1.64", "Ru122": "C141 1.87, C137 1.88, C128 2.10, C127 2.17, C126 2.21, C125 2.25"}, "bader_charges_e": {"O76": -1.67, "Ru122": 0.8}, "gap_eV": {"r²SCAN+rVV10": 3.04, "HSE06-D3(BJ)": 3.95}, "dipole_e_Å": -0.06}], "positions_Å": {"the reaction's top": "Si67 3.36 10.28 13.96; Si69 5.98 11.24 14.39; O76 4.55 10.69 14.97; Ru122 4.44 10.62 17.77; C123 5.34 11.55 20.48; C124 6.52 11.95 19.58; C125 6.59 11.09 18.34; C126 6.35 9.69 18.45; C127 5.28 9.29 19.28; C128 4.56 10.41 19.86; H129 5.69 11.25 21.47; H130 4.66 12.39 20.63; H131 7.47 11.86 20.13; H132 6.44 13.00 19.30; H133 7.30 11.41 17.58; H134 6.84 8.97 17.81; H135 4.99 8.25 19.39; H136 3.63 10.17 20.37; C137 4.09 12.46 17.54; O138 3.97 13.60 17.61; C139 4.38 7.95 16.43; O140 3.70 7.10 16.73; C141 2.68 10.00 17.81; O142 1.61 9.60 17.96"}, "notes_on_the_results": {"doubts": ["Its product is a neutral RuC₈H₈O₂ with no bond to the face or the layer, which could desorb. That wasn't calculated, so its rate isn't that of anything's staying, and leaves out any escape before that product falls back."]}}, {"sort": "addition of the face's O–H to its chd ligand and its Ru", "equation": "O–H* + Ru(chd)(CO)₃ → O–Ru(CO)₃(chd·H)*"}], "not_searched": ["No attack on the inhibitor was searched, since none of the usual sorts suits it and this precursor."], "rates": {"celsius": [150, 250, 350], "gas_pressure_Pa": 10, "log10_collisions_with_a_site_per_second": [4.2, 4.2, 4.1], "the_whole_molecule": {"vibrations": "estimated", "entropy_of_adsorption_J_per_mol_K_at_250_C_and_1_bar": -194, "desorption": {"log10_prefactor_per_second_at_250_C": 18.1, "arrhenius_activation_energy_eV_at_250_C": {"r²SCAN+rVV10": 0.53, "optB88-vdW": 0.72, "HSE06-D3(BJ)": 0.58, "ωB97M-V": 0.59}, "log10_rate_constant_per_second": {"r²SCAN+rVV10": [11.7, 12.9, "at once"], "rev-vdW-DF2": [12.5, "at once", "at once"], "optB88-vdW": [9.4, 11.1, 12.2], "HSE06-D3(BJ)": [11.1, 12.4, "at once"], "ωB97M-V": [11.0, 12.4, "at once"], "spread": [3.1, null, null]}}, "log10_share_of_sites_taken_if_it_did_not_react": {"r²SCAN+rVV10": [-7.5, -8.8, -9.6], "rev-vdW-DF2": [-8.3, -9.4, -10.2], "optB88-vdW": [-5.2, -6.9, -8.1], "HSE06-D3(BJ)": [-6.9, -8.3, -9.2], "ωB97M-V": [-6.8, -8.2, -9.2], "spread": [3.1, 2.5, 2.1]}}, "reactions": [{"equation": "Ru(chd)(CO)₃ → Ru(chd)(CO)₂* + CO", "vibrations": "estimated", "over_its_transition_state_from_the_bound_molecule": {"log10_prefactor_per_second_at_250_C": 13.0, "arrhenius_activation_energy_eV_at_250_C": {"r²SCAN+rVV10": 1.69, "rev-vdW-DF2": 1.72, "optB88-vdW": 1.62, "HSE06-D3(BJ)": 1.71, "ωB97M-V": 1.45}, "log10_rate_constant_per_second": {"r²SCAN+rVV10": [-7.1, -3.3, -0.6], "rev-vdW-DF2": [-7.5, -3.6, -1.0], "optB88-vdW": [-6.3, -2.6, -0.1], "HSE06-D3(BJ)": [-7.4, -3.5, -0.8], "ωB97M-V": [-4.3, -1.0, 1.2], "spread": [3.2, 2.6, 2.2]}}, "log10_reverse_rate_constant_per_second": {"r²SCAN+rVV10": [11.0, 11.1, 11.2], "rev-vdW-DF2": [11.1, 11.2, 11.3], "optB88-vdW": [11.0, 11.1, 11.2], "HSE06-D3(BJ)": [10.7, 10.8, 11.0], "ωB97M-V": [10.0, 10.3, 10.5], "spread": [1.1, 0.9, 0.8]}, "desorption_of_its_by_product": {"log10_prefactor_per_second_at_250_C": 14.1, "arrhenius_activation_energy_eV_at_250_C": {"r²SCAN+rVV10": 0.2, "rev-vdW-DF2": 0.15, "optB88-vdW": 0.24, "HSE06-D3(BJ)": 0.18, "ωB97M-V": 0.18}, "log10_rate_constant_per_second": {"r²SCAN+rVV10": [11.8, 12.2, 12.5], "rev-vdW-DF2": [12.3, 12.7, 12.9], "optB88-vdW": [11.2, 11.8, 12.1], "HSE06-D3(BJ)": [11.9, 12.3, 12.6], "ωB97M-V": [11.9, 12.4, 12.6], "spread": [1.1, 0.9, 0.8]}}, "log10_chance_that_a_colliding_molecule_reacts_before_it_leaves": {"r²SCAN+rVV10": [-18.8, -16.2, -14.4], "rev-vdW-DF2": [-20.0, -17.2, -15.2], "optB88-vdW": [-15.9, -13.8, -12.3], "HSE06-D3(BJ)": [-18.5, -15.9, -14.2], "ωB97M-V": [-15.3, -13.4, -12.0], "spread": [4.7, 3.8, 3.2]}, "log10_rate_per_site_per_second_if_it_were_the_only_reaction": {"r²SCAN+rVV10": [-14.6, -12.1, -10.3], "rev-vdW-DF2": [-15.8, -13.0, -11.1], "optB88-vdW": [-11.7, -9.6, -8.2], "HSE06-D3(BJ)": [-14.3, -11.8, -10.1], "ωB97M-V": [-11.1, -9.2, -7.9], "spread": [4.7, 3.8, 3.2]}}, {"equation": "O–H* + Ru(chd)(CO)₃ → O–Ru(CO)₃(chd·H)*"}]}}, "run_times": ["annealing of the layer with the learned potential PET-MAD and D3(BJ) (121 atoms): 353 s on 16 vCPUs (AMD EPYC).", "search for the precursor's poses on the layer with the learned potential PET-MAD and D3(BJ) (142 atoms): 785 s on 16 vCPUs (AMD EPYC).", "search for the precursor's reaction in the layer with the learned potential PET-MAD and D3(BJ), 2 runs (142 atoms): 2,680 to 3,614 s each on 16 vCPUs (AMD EPYC).", "r²SCAN+rVV10 relaxation of a molecule in the DFT code, with the learned potential PET-MAD choosing the steps, 2 runs (2 to 21 atoms): 14 to 39 s each on 8 vCPUs (AMD EPYC).", "r²SCAN+rVV10 single point of a molecule in the DFT code, with a search for lower electronic states, 2 runs (2 to 21 atoms): 18 to 40 s each on 8 vCPUs (AMD EPYC).", "r²SCAN+rVV10 relaxation, with the learned potential PET-MAD choosing the steps, 8 runs (121 to 142 atoms): 27 to 135 s each on 16 vCPUs (AMD EPYC, Intel Xeon).", "anneals by molecular dynamics, and relaxations with a learned potential, and not DFT, 2 runs (142 atoms): 145 to 156 s each on one shared H100.", "r²SCAN+rVV10 single point, with a search for lower electronic states, 6 runs (121 to 142 atoms): 81 to 183 s each on 16 vCPUs (AMD EPYC, Intel Xeon).", "r²SCAN+rVV10 search for a saddle in the DFT code, with the learned potential PET-MAD choosing the steps, 2 runs (142 atoms): 157 to 219 s each on 16 vCPUs (AMD EPYC).", "r²SCAN+rVV10 held relaxation, with the learned potential PET-MAD choosing the steps (142 atoms): 81 s on 16 vCPUs (AMD EPYC).", "rev-vdW-DF2 single point, with a search for lower electronic states (121 atoms): 69 s on 16 vCPUs (Intel Xeon).", "optB88-vdW single point, with a search for lower electronic states (121 atoms): 55 s on 16 vCPUs (AMD EPYC).", "HSE06-D3(BJ) single point, with a search for lower electronic states (121 atoms): 25 s on one H200.", "ωB97M-V single point, with a search for lower electronic states (121 atoms): 34 s on one H200.", "rev-vdW-DF2 single point of a molecule in the DFT code, with a search for lower electronic states, 2 runs (2 to 21 atoms): 12 to 34 s each on 8 vCPUs (AMD EPYC).", "optB88-vdW single point of a molecule in the DFT code, with a search for lower electronic states, 2 runs (2 to 21 atoms): 10 to 30 s each on 8 vCPUs (AMD EPYC).", "HSE06-D3(BJ) single point of a molecule in the DFT code, with a search for lower electronic states (21 atoms): 9 s on one H200.", "ωB97M-V single point of a molecule in the DFT code, with a search for lower electronic states (21 atoms): 17 s on one H200.", "HSE06-D3(BJ) single point of a molecule in the DFT code, with a search for lower electronic states (2 atoms): 11 s on 8 vCPUs (AMD EPYC).", "ωB97M-V single point of a molecule in the DFT code, with a search for lower electronic states (2 atoms): 28 s on 8 vCPUs (AMD EPYC).", "rev-vdW-DF2 single points on 5 structures in the DFT code, with a search for lower electronic states (142 atoms): 363 s on 16 vCPUs (AMD EPYC).", "optB88-vdW single points on 5 structures in the DFT code, with a search for lower electronic states (142 atoms): 294 s on 16 vCPUs (AMD EPYC).", "HSE06-D3(BJ) single points on 5 structures in the DFT code, with a search for lower electronic states (142 atoms): 104 s on one H200.", "ωB97M-V single points on 5 structures in the DFT code, with a search for lower electronic states (142 atoms): 173 s on one H200."]}